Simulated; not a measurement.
{"formula": "YAgO", "space_group": "P4/nmm", "property": "plasma frequency and Fermi velocity", "method": {"name": "r²SCAN", "program": "The DFT code and BoltzTraP2 26.3.1", "known_error": "In our tests on 28 metals, its plasma frequencies missed the measured ones by 13% in the median and were mostly too high, most of all in the magnets Fe and FeSn, at 1.7 and 2.6 times the measured."}, "notes": ["BoltzTraP2 interpolated the bands from 1105 irreducible k-points. The sums over the Fermi surface are at 300 K, without spin–orbit coupling. The plasma frequency is Drude's, unscreened. All electrons are taken to have one mean free path λ, which isn't calculated. Correlations that make electrons heavier are left out.", "The remaining notes are on the crystal's structure and ground state.", "r²SCAN puts Cu's and Ag's filled d levels too high, so such a compound's gap is typically 0.8 to 1.5 eV too narrow, and can close."], "values": {"plasma_frequency_eV": 1.62, "rms_fermi_velocity_1e5_m_per_s": 4.67, "resistivity_times_mean_free_path_1e-16_ohm_m2": 101, "lowest_plasma_frequency_eV": 0.66, "highest_plasma_frequency_eV": 1.93, "resistivity_times_mean_free_path_along_best_axis_1e-16_ohm_m2": 75.0, "resistivity_times_mean_free_path_along_worst_axis_1e-16_ohm_m2": 334}, "structure": {"origin_choice": 2, "cell": {"a": 3.84, "c": 7.476}, "sites": [["Ag", "2c", 0.25, 0.25, 0.4385], ["Y", "2c", 0.25, 0.25, 0.8517], ["O", "2a", 0.75, 0.25, 0]], "relaxed_in": "r²SCAN", "starting_structure": "a calculated one from the Open Quantum Materials Database"}, "ground_state": {"method": "r²SCAN", "program": "dft", "energy_above_hull_meV_per_atom": 81, "magnetic_order": "none"}, "notes_on_the_results": {"notes": ["The plasma frequency is 1.93 eV in the ab plane and 0.66 along c, with a root mean square of 1.62. On their own k-mesh, these sums have 0.084 states per eV and atom at the Fermi level.", "The resistivity times λ is 75.0 × 10⁻¹⁶ Ω m² in the ab plane and 334 along c, with a harmonic mean of 101."]}, "run_times": {"this_property": ["r²SCAN single point with band energies, 5 runs (6 atoms, 384 k-points): from 11 s (bands at 75 k-points) to 13 s (bands at 320 k-points) on 4 vCPUs, summing to 62 s.", "r²SCAN single point with band energies, 2 runs (6 atoms, 384 k-points): 6 s (bands at 450 k-points) and 10 s (bands at 1,105 k-points) on 16 vCPUs (Intel Xeon).", "BoltzTraP2, band interpolation and Boltzmann transport, 4 runs (6 atoms, 3 bands): from 3 s (75 irreducible k-points) to 8 s (1,105 irreducible k-points) on 4 vCPUs (AMD EPYC), summing to 21 s.", "Together these used 9.8 vCPU-minutes."]}}